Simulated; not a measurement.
{"formula": "ZrS2", "space_group": "P6_3mc", "property": "point defect", "of": {"defect": "Sc on Zr's site"}, "method": {"name": "r²SCAN+rVV10 supercell at one k-point, searched from several starting structures in PBEsol, corrected for its size, and set against HSE06's band edges", "program": "VASP 6.6.1, with our DFT code for the band edges and the permittivity, and pydefect 0.10.1 for the correction", "known_error": "Twenty-four acceptors' levels were 0.26 eV from measured ones on average, and mostly too deep, and localised holes were up to 0.8 eV too deep; formation energies were 0.5 eV off for Schottky and Frenkel pairs, nearly all in halides, and a like calculation of neutral oxygen vacancies was 0.8 eV off."}, "notes": ["Charges from +1 to −1 were calculated, in a supercell of 54 atoms whose images lie 11.0 Å apart. There, at one mean-value k-point, away from Γ, VASP relaxed nine defect structures with PBEsol, and then, with r²SCAN+rVV10, the best at each charge that the defect held. A relaxation stops, often at its first step in the second functional, once it is predicted to gain under 4 meV more in the first or 8 meV in the second, and that gain is counted. One that runs out of steps may have up to 50 meV left. The size correction (after Kumagai and Oba) uses a static permittivity of 5 to 43 by axis.", "Where Sc has a partly filled d or f shell, its levels are less sure, since r²SCAN misplaces such a shell.", "Only the nearest neighbours are listed, so longer bonds may be left out.", "The remaining notes are on the crystal's structure and ground state.", "The gap in r²SCAN+rVV10 is typically 20 to 30% too narrow, by our tests."], "caution": "Some of these results are doubtful; see the notes after them.", "values": {"host_band_gap_eV": 1.78, "stable_charges": [0, -1], "further_charges_may_be_stable": true, "transition_levels": [{"charges": "0/-1", "above_valence_band_eV": 0.03, "below_conduction_band_eV": 1.76}], "formation_energy_with_fermi_level_at_valence_band_top_eV": {"+1": 1.64, "0": 1.44, "-1": 1.47}, "formation_energy_with_fermi_level_in_mid_gap_eV": 0.58, "growth_for_these_energies": {"favours_the_defect": "most", "chemical_potentials_from_elements_at_0_K_eV": {"Sc": -4.96, "Zr": -4.61}, "in_equilibrium_with": ["solid ZrS₃ from the Materials Project", "solid Sc₂S₃ from the Materials Project"]}, "unpaired_electrons": {"0": 1, "-1": 0}}, "structure": {"cell": {"a": 3.677, "c": 11.854}, "sites": [["Zr", "2b", "1/3", "2/3", 0], ["S", "2a", 0, 0, 0.1216], ["S", "2b", "1/3", "2/3", 0.3785]], "relaxed_in": "r²SCAN+rVV10", "starting_structure": "a calculated one from the Open Quantum Materials Database"}, "ground_state": {"method": "r²SCAN+rVV10", "program": "our DFT code", "energy_above_hull_meV_per_atom": 0, "magnetic_order": "none"}, "notes_on_the_results": {"notes": ["Aligned by the mean electrostatic potential, HSE06's valence-band top lies 0.31 eV below r²SCAN+rVV10's, and its conduction-band bottom 0.19 eV above r²SCAN+rVV10's, whose gap is 1.29 eV with the supercell's settings. Unless it is said below, a deep level stays put while those edges move, so its depth changes by that edge's shift.", "At the level (0/−1) the hole is localised on a pair of S that were 3.58 Å apart, though it is at the point of spreading. Its energy is taken from the orbital that it empties, in the distorted cell with that orbital filled, since r²SCAN would spread it out, and moves with the valence-band top from r²SCAN to HSE06. In our tests holes that spread this far over their neighbours came out 0.2 to 0.3 eV too deep in a cell of the usual size. So this acceptor may really be shallow. It isn't known whether the defect can turn positive, since no starting structure put a second hole into the first one's distortion.", "At a charge of −1, it has 6 S at 2.58 Å, where Zr had 6 S at 2.57 Å. At a charge of 0 the defect has the localised hole. It is shared by two S, which close from 3.58 to 3.35 Å and hold 23% of its orbital each.", "At a charge of +1 it or the atoms near it can rearrange, but the best such structure that was found misses being stable by 0.20 eV where it comes nearest: it has 6 S at 2.46 to 2.62 Å, where Zr had 6 S at 2.57 Å, and lies 0.4 Å off the site, and two S have formed a bond of 2.21 Å.", "These further numbers aren't settled. The distortion that traps the hole costs 0.50 eV, so that its light would peak at 1.25 eV.", "With the Fermi level less than 0.31 eV below the conduction-band bottom its energy is below zero, so it would form until it had pushed the Fermi level back."]}, "run_times": {"this_property": ["Our DFT code, r²SCAN single point, 2 runs (6 atoms): 6 s (72 k-points) and 8 s (400 k-points) on 4 vCPUs (AMD EPYC).", "Our DFT code, r²SCAN single point with band energies, 4 runs (6 atoms): from 6 s (72 k-points, bands at 24 k-points) to 9 s (72 k-points, bands at 64 k-points) on 4 vCPUs (AMD EPYC), summing to 30 s.", "Our DFT code, HSE06 single point with band energies (6 atoms, 192 k-points, bands at 1 k-point): 22 s on 16 vCPUs (AMD EPYC).", "Our DFT code, r²SCAN DFPT Γ-point phonons, permittivity and Born charges with their ground state (6 atoms, 192 k-points, 576-point k-mesh for the density and further k-points of its own for the field's response): 22 s on 16 vCPUs (AMD EPYC).", "pydefect, finite-size charge corrections, 12 runs: 2 to 3 s each on 4 vCPUs (AMD EPYC), summing to 32 s.", "Its runs, timed or not, include those on the perfect crystal, and any on an element, but not those behind its hull of competing phases."]}}